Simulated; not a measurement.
{"formula": "CuMg14MnO16", "space_group": "Pmmm", "property": "Bader charges", "method": {"name": "r²SCAN+U (U = 1.7 eV on Mn), with Bader's analysis of the density", "program": "our DFT code", "known_error": "In our tests on over 100 crystals, our DFT code's and VASP's mean charges of an element differed by 0.01 e in the median, and by about 0.3 e at most, in perchlorates, where our DFT code's match a calculation with all the electrons."}, "notes": ["Sites are numbered by element in the order of the structure's list, and are given only where an element's atoms differ by 0.05 e or more.", "A Bader charge is not an oxidation state: in a salt it's usually smaller, and in an alloy it also counts how the atoms share the space.", "Our own script averages the atoms' charges, and gives any maximum of the density on a bond between two like atoms of a non-metal or metalloid to those atoms.", "Electrons between the atoms, as in an electride, count as an atom's unless the density has a maximum there.", "The remaining notes are on the crystal's structure and ground state.", "r²SCAN binds monovalent Cu in oxides too weakly against divalent Cu and the metal, by about 0.1 eV for each Cu atom in our test against measurement. So it makes Cu₂O unstable against CuO and Cu, though the real one is stable.", "r²SCAN+U can choose the wrong magnetic order, or give one to a crystal that really has none."], "caution": "The crystal's structure or ground state is in some doubt; see the notes after the results.", "values": {"mean_charges_e": {"Cu": 0.98, "Mg": 1.74, "Mn": 1.57, "O": -1.69}, "charges_of_unlike_sites_e": {"O1": -1.56, "O2": -1.74, "O3": -1.6, "O4": -1.74, "O5": -1.58, "O6": -1.74, "O7": -1.67, "O8": -1.69, "O9": -1.74}, "mean_basin_volumes_Å3": {"Cu": 9.2, "Mg": 4.5, "Mn": 8.5, "O": 13.8}}, "structure": {"cell": {"a": 4.207, "b": 8.424, "c": 8.485}, "sites": [["Cu", "1a", 0, 0, 0], ["Mg", "1c", 0, 0, 0.5], ["Mg", "1g", 0, 0.5, 0.5], ["Mg", "2o", 0.5, 0.2455, 0], ["Mg", "2p", 0.5, 0.249, 0.5], ["Mg", "2s", 0.5, 0, 0.2491], ["Mg", "2t", 0.5, 0.5, 0.253], ["Mg", "4u", 0, 0.2474, 0.2509], ["Mn", "1e", 0, 0.5, 0], ["O", "1b", 0.5, 0, 0], ["O", "1d", 0.5, 0, 0.5], ["O", "1f", 0.5, 0.5, 0], ["O", "1h", 0.5, 0.5, 0.5], ["O", "2m", 0, 0.2542, 0], ["O", "2n", 0, 0.2504, 0.5], ["O", "2q", 0, 0, 0.2575], ["O", "2r", 0, 0.5, 0.2558], ["O", "4v", 0.5, 0.2503, 0.2487]], "relaxed_in": "r²SCAN+U (U = 1.7 eV on Mn)", "starting_structure": "a calculated one from the Materials Project"}, "ground_state": {"method": "r²SCAN+U", "program": "our DFT code", "energy_above_hull_meV_per_atom": 32, "magnetic_order": "ferrimagnetic", "kind_of_order_is_decided_in_this_method": false}, "notes_on_the_results": {"notes": ["The remaining notes are on the crystal's structure and ground state.", "The magnetic order is undecided, since the lowest states are too close to rank with confidence.", "The ground state's Fermi level lies about 1.1 eV below a gap of about 1.6 eV, with 1 hole between them for every 32 atoms.", "The crystal comes out as a metal with its U, which suits insulators: a U favours moments, and an order of charges or orbitals that would open a gap can be missed."]}, "run_times": {"this_property": ["Our DFT code, r²SCAN+U single point with Bader charges (32 atoms, 720 k-points, spin-polarised): 2.7 min on 16 vCPUs (AMD EPYC)."]}}